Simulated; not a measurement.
{"formula": "Y6IrBr10", "space_group": "P-1", "property": "electric field gradients and quadrupole couplings", "method": {"name": "r²SCAN+rVV10", "program": "dft", "known_error": "These runs use the DFT code's usual PAW data, as the ground state did."}, "notes": ["The gradients are for atoms at rest. Vzz is the tensor's principal value of largest size. A coupling is the size of eQVzz/h, for the isotope's tabulated quadrupole moment Q (Stone, IAEA, INDC(NDS)-0833, 2021). A site's number counts its element's sites in the structure's order.", "Spin–orbit coupling is left out, which can move the gradients at and beside Ir. In our tests it moved some heavy elements' by next to nothing, and Bi's in Bi₂Se₃ by over half.", "The gradients are those of the magnetic state, whose order, uneven filling of the orbitals or slight distortion can give a site a gradient or an asymmetry that the structure's symmetry forbids. Where it makes a site's atoms differ, the largest is given. An NQR line leaves out the hyperfine field of that order, which would split it.", "The remaining notes are on the crystal's structure and ground state.", "The ground state's two gaps alone don't show whether spin–orbit coupling has inverted the bands.", "r²SCAN+rVV10 can choose the wrong magnetic order, or give one to a crystal that really has none."], "caution": "The crystal's structure or ground state is in some doubt; see the notes after the results.", "structure": {"cell": {"a": 7.25, "b": 9.001, "c": 9.109, "alpha": 108.83, "beta": 97.27, "gamma": 106.09}, "sites": [["Y", "2i", 0.026, 0.7004, 0.9074], ["Y", "2i", 0.1253, 0.0447, 0.7457], ["Y", "2i", 0.3747, 0.1433, 0.1844], ["Ir", "1a", 0, 0, 0], ["Br", "2i", 0.0901, 0.3728, 0.8216], ["Br", "2i", 0.1998, 0.7304, 0.6399], ["Br", "2i", 0.2663, 0.0885, 0.4649], ["Br", "2i", 0.3665, 0.4684, 0.279], ["Br", "2i", 0.4483, 0.8169, 0.0877]], "relaxed_in": "r²SCAN+rVV10", "starting_structure": "a guess, made by putting other elements into another crystal's structure, and relaxing or resizing it with learned potentials"}, "values": {"sites": {"Y1": {"Vzz_1e21_V_per_m2": -5.34, "asymmetry": 0.22}, "Y2": {"Vzz_1e21_V_per_m2": -9.26, "asymmetry": 0.36}, "Y3": {"Vzz_1e21_V_per_m2": -9.37, "asymmetry": 0.4}, "Ir": {"Vzz_1e21_V_per_m2": 50.8, "asymmetry": 0.08, "Vzz_axis": "at 14° to its shortest bond (to Y)", "isotope": "191Ir", "quadrupole_coupling_size_MHz": 1003, "highest_NQR_line_MHz": 502}, "Br1": {"Vzz_1e21_V_per_m2": -11.4, "asymmetry": 0.8, "isotope": "79Br", "quadrupole_coupling_size_MHz": 85.4, "highest_NQR_line_MHz": 47.0}, "Br2": {"Vzz_1e21_V_per_m2": 2.75, "asymmetry": 0.65, "isotope": "79Br", "quadrupole_coupling_size_MHz": 20.5, "highest_NQR_line_MHz": 11.0}, "Br3": {"Vzz_1e21_V_per_m2": -11.5, "asymmetry": 0.79, "isotope": "79Br", "quadrupole_coupling_size_MHz": 85.5, "highest_NQR_line_MHz": 47.0}, "Br4": {"Vzz_1e21_V_per_m2": -6.42, "asymmetry": 0.16, "isotope": "79Br", "quadrupole_coupling_size_MHz": 47.9, "highest_NQR_line_MHz": 24.1}, "Br5": {"Vzz_1e21_V_per_m2": 5.13, "asymmetry": 0.42, "isotope": "79Br", "quadrupole_coupling_size_MHz": 38.3, "highest_NQR_line_MHz": 19.7}}}, "ground_state": {"method": "r²SCAN+rVV10", "program": "dft", "energy_above_hull_meV_per_atom": 0, "magnetic_order": "ferromagnetic", "kind_of_order_is_decided_in_this_method": false}, "notes_on_the_results": {"notes": ["By Löwdin's projections in the DFT code, Ir's d orbitals hold 7.90 electrons, and dxy + dx²−y² − (dxz + dyz)/2 − dz² is −0.01, with z along the axis of Vzz. These counts move charge from anions to cations, so they compare only between sites with like neighbours, and to about 0.03 electron. A positive imbalance makes Vzz more positive, but uneven p orbitals, which aren't counted, often outweigh it.", "The gradient at Ir is less sure than the known error says.", "The remaining notes are on the crystal's structure and ground state.", "In r²SCAN+rVV10, a gap as narrow as this crystal's is often half the real one, or less."]}, "run_times": {"this_property": ["r²SCAN+rVV10 single point with electric field gradients (17 atoms, 80 k-points, spin-polarised): 57 s on 16 vCPUs (Intel Xeon).", "r²SCAN+rVV10 single point (17 atoms, 80 k-points, spin-polarised): 1.9 min on 16 vCPUs (Intel Xeon).", "Together these used 45 vCPU-minutes."]}}